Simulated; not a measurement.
{"formula": "Cs2RaI4", "space_group": "C2/m", "property": "refractive index and optical absorption", "method": {"name": "r²SCAN+rVV10 by independent particles, moved to HSE06's gap, without excitons, local fields, phonons or spin–orbit coupling", "program": "dft", "known_error": "In our tests on 54 crystals with direct gaps over 1.2 eV, it missed the refractive index measured below the gap by 3% on average, while Abbe numbers were about a quarter too high, and absorption near the edge was often only half the measured."}, "notes": ["If p, d or f levels of I form a band edge, spin–orbit coupling mixes them, which can brighten a weak or forbidden transition, though not one that parity forbids, and can shrink the spread between polarisations.", "The onsets rest on HSE06's gap, which is too narrow in such halides, and leave out excitons, which lower a real edge and so take back part of that error. In our tests on five, that gap lay from 1.5 eV under the measured edge of absorption to 0.3 above it.", "Coordinates of k are in the reciprocal axes of the conventional cell.", "The remaining notes are on the crystal's structure and ground state.", "Nearly all the compounds of Ra from which the hull is built are copies of like elements' compounds, so a missing competing phase is likelier than usual.", "The gap of a halide in r²SCAN+rVV10 is typically 25 to 35% too narrow, by our tests.", "With spin–orbit coupling a gap in r²SCAN+rVV10 is usually too narrow, so it needn't be nearer the real one than the gap without."], "caution": "Some of these results are doubtful; see the notes after them.", "values": {"refractive_index_at_long_wavelengths": 1.82, "electronic_permittivity": 3.3, "refractive_index_at_589_nm": 1.86, "refractive_index_at_589_nm_by_polarisation": {"at 21° from a": 1.85, "along b": 1.87, "at 45° from c": 1.87}, "birefringence_at_long_wavelengths": 0.024, "birefringence_at_589_nm": 0.025, "abbe_number": 25, "onset_of_direct_absorption_at_1_per_μm_eV": 4.73, "onset_above_band_gap_eV": 0.36, "onset_of_direct_absorption_at_10_per_μm_eV": 5.28, "direct_absorption_at_589_nm_per_μm": 0, "efficiency_of_an_ideal_solar_cell_0.5_μm_thick_by_direct_absorption_percent": 0.0}, "structure": {"cell": {"a": 14.34, "b": 5.296, "c": 10.46, "beta": 114.59}, "sites": [["Cs", "4i", 0.3502, 0, 0.3349], ["Ra", "2a", 0, 0, 0], ["I", "4i", 0.0742, 0, 0.3631], ["I", "4i", 0.3241, 0, 0.924]], "relaxed_in": "r²SCAN+rVV10", "starting_structure": "a guess, made by putting other elements into another crystal's structure, with its cell estimated from like compounds, by learned potentials and a fit to DFT's volumes"}, "ground_state": {"method": "r²SCAN+rVV10", "program": "dft", "energy_above_hull_meV_per_atom": 57, "magnetic_order": "none"}, "notes_on_the_results": {"notes": ["Every transition is moved up by 0.47 eV, which makes the least direct gap 4.52 eV, as in HSE06. The band gap in HSE06 is 4.36 eV, and without phonons nothing is absorbed between the two.", "The transition across r²SCAN+rVV10's least direct gap, at a point near k = (0.87, 0, 0.11), is weak: its Kane energy 2|p|²/m is 0.04 eV, as a mean over polarisations. The first transition at that point whose mean Kane energy is 1 eV or more lies 1.04 eV higher.", "Some polarisation reaches 1 per μm at 4.58 eV, and at 4.99 eV all of them do, a spread of 0.40 eV. The first polarisation lies at 32° from c and the last at 55° from c, 87° apart.", "Up to 12 eV, the mean ε₂, smoothed by 0.1 eV, has a peak of 5.8 at 7.0 eV.", "Spin–orbit coupling, which is left out, narrows the least direct gap by 0.24 eV, and may move the onsets by as much."]}, "run_times": {"this_property": ["HSE06 single point with band energies (7 atoms, 24 k-points, bands at 5 k-points): 34 s on 16 vCPUs (Intel Xeon).", "r²SCAN+rVV10 single point with independent-particle optics, 2 runs (7 atoms, 54 k-points): 58 s (1 k-point for the optics, 31 empty bands) and 16 min (64 empty bands, k·p interpolation between the k-points) on 4 vCPUs (Intel Xeon).", "Together these used 75 vCPU-minutes."]}}